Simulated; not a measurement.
{"formula": "SrPtRhO6", "space_group": "P312", "property": "relaxed structure and formation energy", "method": {"name": "r²SCAN", "program": "our DFT code", "known_error": "On oxides and halides in our tests, it missed measured formation enthalpies by 0.07 eV per atom and volumes by 1% on average. Its competing phases and elements may have used one too. Put on one zero, their energies agreed within 0.13 meV per atom in nine of ten, but about one magnetic run in fifty ended in another state."}, "notes": ["A learned potential took the relaxation's first steps, and DFT finished it. No distortion of lower symmetry was looked for, except any that an order of spins or orbitals brings, so the crystal may be unstable against one.", "The values with spin–orbit coupling rest on a further run, with no atom moved and the spins started along c. All the others leave it out. In our tests on six compounds, our DFT code and VASP differed by 0.01 eV per atom on average in the coupling's effect on the formation energy.", "The hull is built from a list of measured and predicted phases of these elements, in the same method. Most of those were relaxed by a learned potential and then loosely by DFT, which in a few left the potential's cell as it was.", "In our tests the cohesive energies of 22 transition metals missed by 0.4 eV per atom on average, and a compound carries its elements' errors in proportion.", "The formation energy is relative to fcc Sr (ferromagnetic in r²SCAN, unlike the real metal; the moments lower that metal by about 8 meV per Sr atom), fcc Pt, fcc Rh and O₂ molecules.", "Our list of phases has no other structure of this formula, so none was compared.", "Its gap is called direct or indirect in the zone of the magnetic cell, which is twice as large as the crystal's primitive cell and folds its bands.", "Its two gaps alone don't show whether spin–orbit coupling has inverted the bands.", "The magnetic orders were compared without spin–orbit coupling, which is strong on Rh, and can change which is lowest.", "r²SCAN can choose the wrong magnetic order, or give one to a crystal that really has none."], "caution": "Some of these results are doubtful; see the notes after them.", "values": {"formation_energy_eV_per_atom": -1.24, "energy_above_hull_meV_per_atom": 47, "cohesive_energy_eV_per_atom": 4.57, "band_gap_eV": 0.11, "gap_is_direct": false, "least_direct_gap_eV": 0.2, "density_g_per_cm3": 6.37, "volume_Å3_per_atom": 13.94, "magnetic_order": "antiferromagnetic", "kind_of_order_is_decided_in_this_method": true, "net_moment_μB_per_formula_unit": 0.0, "formation_energy_with_spin_orbit_eV_per_atom": -1.257, "band_gap_with_spin_orbit_eV": 0.1, "dimensions_of_bonding": 3, "is_polar": false, "nearest_neighbours_Å": {"Rh–O": 1.95, "Pt–O": 1.98, "Sr–O": 2.51}, "neighbours": {"Sr": "6 O at 2.51 Å [SrO₆ octahedron, angles 84 to 97°]", "Pt": "6 O at 1.98 Å [PtO₆ octahedron, angles 79 to 94°]", "Rh": "6 O at 1.95 Å [RhO₆ octahedron, angles 81 to 94°]", "O": "1 Rh at 1.95 Å, 1 Pt at 1.98 Å (Rh–O–Pt 100°) and 1 Sr at 2.51 Å"}, "shortest_distances_of_other_pairs_Å": {"Pt–Rh": 3.01}, "lowest_mixture_of_other_formulas": [{"formula": "Sr2Pt3O9", "space_group": "I23", "share_of_atoms": 0.518, "formation_energy_eV_per_atom": -1.404, "structure_is_by_analogy": true}, {"formula": "Sr2Rh3O8", "space_group": "C2/m", "share_of_atoms": 0.241, "formation_energy_eV_per_atom": -1.652, "structure_is_from": "Alexandria"}, {"formula": "RhO2", "space_group": "P4_2/mnm", "share_of_atoms": 0.167, "formation_energy_eV_per_atom": -0.956, "structure_is_from": "the Materials Project"}, {"formula": "O2", "space_group": "C2/m", "share_of_atoms": 0.074, "formation_energy_eV_per_atom": -0.028, "structure_is_from": "the Materials Project"}], "energy_above_that_mixture_meV_per_atom": 47}, "structure": {"cell": {"a": 5.207, "c": 5.342}, "sites": [["Sr", "1a", 0, 0, 0], ["Pt", "1d", "1/3", "2/3", 0.5], ["Rh", "1f", "2/3", "1/3", 0.5], ["O", "6l", 0.3732, 0.004, 0.3004]], "relaxed_in": "r²SCAN", "before_relaxation": {"source": "a calculated one from the Alexandria database", "space_group": "P312", "cell": {"a": 5.297, "c": 5.357}, "sites": [["Sr", "1a", 0, 0, 0], ["Pt", "1d", "1/3", "2/3", 0.5], ["Rh", "1f", "2/3", "1/3", 0.5], ["O", "6l", 0.3741, 0.0026, 0.2978]]}}, "notes_on_the_results": {"notes": ["Through its 6 O, Sr shares corners with 6 Pt and 6 Rh. Through its 6 O, Pt shares edges with 3 Rh, and corners with 6 Sr. Through its 6 O, Rh shares edges with 3 Pt, and corners with 6 Sr.", "Without a U, the gap in r²SCAN of a compound with moments on an open d shell can be several times too narrow."]}, "run_times": {"relaxation_and_ground_state": ["The learned potential PET-MAD, first guess at the structure, which DFT may not use (9 atoms): 13 s on 4 vCPUs (AMD EPYC).", "Our DFT code, r²SCAN single point, 6 runs (9 atoms): from 8 s (294 k-points, light settings) to 18 s (288 k-points, spin-polarised, light settings) on 4 vCPUs (AMD EPYC), summing to 82 s.", "Our DFT code, r²SCAN single point, 10 runs (spin-polarised): from 10 s (18 atoms, 147 k-points, light settings) to 41 s (36 atoms, 72 k-points, light settings) on 16 vCPUs (AMD EPYC), summing to 3.3 min.", "Our DFT code, r²SCAN relaxation (9 atoms, 7×7×7 k-mesh, spin-polarised, 6 steps): 19 s on 16 vCPUs (AMD EPYC).", "Our DFT code, r²SCAN single point with band energies, 3 runs (18 atoms, 500 k-points, spin-polarised): from 25 s (bands at 24 k-points) to 32 s (bands at 69 k-points) on 16 vCPUs (AMD EPYC), summing to 87 s.", "Our DFT code, r²SCAN single point with band energies (18 atoms, 75 k-points, bands at 11 k-points, spin-polarised): 28 s on 4 vCPUs (AMD EPYC).", "Our DFT code, r²SCAN+SOC single point with band energies, 2 runs (18 atoms, 75 k-points): 55 s (bands at 11 k-points) and 2.5 min (with a search for the band edges over many further k-points) on 16 vCPUs (AMD EPYC).", "Together these used 2.4 vCPU-hours."]}}